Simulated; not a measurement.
{"series": "Ions by the loss of H from AlH2X, in the gas", "what_changes": "the ligand X", "about": "These values are gathered from the members' own records, and the series may have further members that aren't given here. A pair of members is compared in the methods that have both. The methods disagree on it if two put it in opposite orders, each by more than any stated margin, and it's otherwise too close to tell if one is within that margin. Signs are counted likewise. A percentage is null where the mean size is within the margin. Agreement between methods doesn't show that they're right.", "quantities": [{"quantity": "the threshold at 0 K of dissociative attachment, with the electron on what is lost, in eV", "methods_and_checks": ["A threshold is the least energy that an electron has to bring for the parts at rest, with no barrier or resonance calculated, and a negative one means that the step gives out energy. Single points in PySCF, in a triple-zeta basis with diffuse functions (quadruple zeta for CCSD(T)), on ωB97X-D3(BJ) structures, with a shared spin–orbit shift and, unless the value is vertical, zero-point energy. A member may never have been made. Each ion has the lowest form that any start reached. Other isomers weren't searched for, and may lie lower. Thresholds of attachment aren't checked against measurements."], "members": [{"member": "e⁻ + AlCpH2 → AlCpH + H⁻ (X = Cp)", "ωB97M-V": 2.64, "PBE0-D3(BJ)": 2.56, "r²SCAN-D4": 2.5, "B2GP-PLYP-D3(BJ)": 2.76, "CCSD(T)": 2.64}, {"member": "e⁻ + AlH3 → AlH2 + H⁻ (X = H)", "ωB97M-V": 2.88, "PBE0-D3(BJ)": 2.79, "r²SCAN-D4": 2.73, "B2GP-PLYP-D3(BJ)": 3.0, "CCSD(T)": 2.88}, {"member": "e⁻ + AlH2Me → AlHMe + H⁻ (X = Me)", "ωB97M-V": 2.91, "PBE0-D3(BJ)": 2.81, "r²SCAN-D4": 2.75, "B2GP-PLYP-D3(BJ)": 3.02, "CCSD(T)": 2.9}, {"member": "e⁻ + AlH2Et → AlHEt + H⁻ (X = Et)", "ωB97M-V": 2.89, "PBE0-D3(BJ)": 2.79, "r²SCAN-D4": 2.74, "B2GP-PLYP-D3(BJ)": 3.0, "CCSD(T)": 2.88}, {"member": "e⁻ + AlH2(nPr) → AlH(nPr) + H⁻ (X = nPr, propyl)", "ωB97M-V": 2.89, "PBE0-D3(BJ)": 2.79, "r²SCAN-D4": 2.73, "B2GP-PLYP-D3(BJ)": 2.99, "CCSD(T)": 2.88}, {"member": "e⁻ + AlH2(iPr) → AlH(iPr) + H⁻ (X = iPr, isopropyl)", "ωB97M-V": 2.86, "PBE0-D3(BJ)": 2.76, "r²SCAN-D4": 2.71, "B2GP-PLYP-D3(BJ)": 2.97, "CCSD(T)": 2.86}, {"member": "e⁻ + AlH2(nBu) → AlH(nBu) + H⁻ (X = nBu, butyl)", "ωB97M-V": 2.93, "PBE0-D3(BJ)": 2.81, "r²SCAN-D4": 2.76, "B2GP-PLYP-D3(BJ)": 3.02, "CCSD(T)": 2.9}, {"member": "e⁻ + AlH2(iBu) → AlH(iBu) + H⁻ (X = iBu, isobutyl)", "ωB97M-V": 2.89, "PBE0-D3(BJ)": 2.78, "r²SCAN-D4": 2.72, "B2GP-PLYP-D3(BJ)": 2.99, "CCSD(T)": 2.88}, {"member": "e⁻ + AlH2(tBu) → AlH(tBu) + H⁻ (X = tBu, tert-butyl)", "ωB97M-V": 2.85, "PBE0-D3(BJ)": 2.76, "r²SCAN-D4": 2.7, "B2GP-PLYP-D3(BJ)": 2.97, "CCSD(T)": 2.85}, {"member": "e⁻ + AlH2(CF3) → AlH(CF3) + H⁻ (X = CF3, trifluoromethyl)", "ωB97M-V": 2.87, "PBE0-D3(BJ)": 2.78, "r²SCAN-D4": 2.72, "B2GP-PLYP-D3(BJ)": 3.0, "CCSD(T)": 2.87}, {"member": "e⁻ + AlH2(vinyl) → AlH(vinyl) + H⁻ (X = vinyl, vinyl)", "ωB97M-V": 2.93, "PBE0-D3(BJ)": 2.83, "r²SCAN-D4": 2.77, "B2GP-PLYP-D3(BJ)": 3.04, "CCSD(T)": 2.91}, {"member": "e⁻ + AlH2Ph → AlHPh + H⁻ (X = Ph)", "ωB97M-V": 2.94, "PBE0-D3(BJ)": 2.83, "r²SCAN-D4": 2.78, "B2GP-PLYP-D3(BJ)": 3.04, "CCSD(T)": 2.92}, {"member": "e⁻ + AlH2(SiH3) → AlH(SiH3) + H⁻ (X = SiH3, silyl)", "ωB97M-V": 2.78, "PBE0-D3(BJ)": 2.7, "r²SCAN-D4": 2.65, "B2GP-PLYP-D3(BJ)": 2.9, "CCSD(T)": 2.79}, {"member": "e⁻ + AlH2(SiMe3) → AlH(SiMe3) + H⁻ (X = SiMe3, trimethylsilyl)", "ωB97M-V": 2.76, "PBE0-D3(BJ)": 2.68, "r²SCAN-D4": 2.62, "B2GP-PLYP-D3(BJ)": 2.88, "CCSD(T)": 2.76}, {"member": "e⁻ + AlH2F → AlHF + H⁻ (X = F)", "ωB97M-V": 2.87, "PBE0-D3(BJ)": 2.79, "r²SCAN-D4": 2.72, "B2GP-PLYP-D3(BJ)": 3.0, "CCSD(T)": 2.88}, {"member": "e⁻ + AlH2Cl → AlHCl + H⁻ (X = Cl)", "ωB97M-V": 2.84, "PBE0-D3(BJ)": 2.76, "r²SCAN-D4": 2.7, "B2GP-PLYP-D3(BJ)": 2.96, "CCSD(T)": 2.86}, {"member": "e⁻ + AlH2Br → AlHBr + H⁻ (X = Br)", "ωB97M-V": 2.81, "PBE0-D3(BJ)": 2.73, "r²SCAN-D4": 2.67, "B2GP-PLYP-D3(BJ)": 2.93, "CCSD(T)": 2.83}, {"member": "e⁻ + AlH2I → AlHI + H⁻ (X = I)", "ωB97M-V": 2.78, "PBE0-D3(BJ)": 2.69, "r²SCAN-D4": 2.63, "B2GP-PLYP-D3(BJ)": 2.88, "CCSD(T)": 2.78}, {"member": "e⁻ + AlH2(NCO) → AlH(NCO) + H⁻ (X = NCO, isocyanato)", "ωB97M-V": 2.89, "PBE0-D3(BJ)": 2.8, "r²SCAN-D4": 2.73, "B2GP-PLYP-D3(BJ)": 3.01, "CCSD(T)": 2.89}, {"member": "e⁻ + AlH2(NH2) → AlH(NH2) + H⁻ (X = NH2, amido)", "ωB97M-V": 2.96, "PBE0-D3(BJ)": 2.85, "r²SCAN-D4": 2.79, "B2GP-PLYP-D3(BJ)": 3.06, "CCSD(T)": 2.93}, {"member": "e⁻ + AlH2(NHMe) → AlH(NHMe) + H⁻ (X = NHMe, methylamido)", "ωB97M-V": 2.96, "PBE0-D3(BJ)": 2.85, "r²SCAN-D4": 2.78, "B2GP-PLYP-D3(BJ)": 3.06, "CCSD(T)": 2.93}, {"member": "e⁻ + AlH2(NHtBu) → AlH(NHtBu) + H⁻ (X = NHtBu, tert-butylamido)", "ωB97M-V": 2.95, "PBE0-D3(BJ)": 2.82, "r²SCAN-D4": 2.76, "B2GP-PLYP-D3(BJ)": 3.04, "CCSD(T)": 2.92}, {"member": "e⁻ + AlH2(NMe2) → AlH(NMe2) + H⁻ (X = NMe2, dimethylamido)", "ωB97M-V": 2.97, "PBE0-D3(BJ)": 2.85, "r²SCAN-D4": 2.78, "B2GP-PLYP-D3(BJ)": 3.06, "CCSD(T)": 2.93}, {"member": "e⁻ + AlH2(NEtMe) → AlH(NEtMe) + H⁻ (X = NEtMe, ethylmethylamido)", "ωB97M-V": 2.97, "PBE0-D3(BJ)": 2.84, "r²SCAN-D4": 2.77, "B2GP-PLYP-D3(BJ)": 3.07, "CCSD(T)": 2.94}, {"member": "e⁻ + AlH2(NEt2) → AlH(NEt2) + H⁻ (X = NEt2, diethylamido)", "ωB97M-V": 2.97, "PBE0-D3(BJ)": 2.83, "r²SCAN-D4": 2.76, "B2GP-PLYP-D3(BJ)": 3.06, "CCSD(T)": 2.94}, {"member": "e⁻ + AlH2(NiPr2) → AlH(NiPr2) + H⁻ (X = NiPr2, diisopropylamido)", "ωB97M-V": 2.97, "PBE0-D3(BJ)": 2.83, "r²SCAN-D4": 2.76, "B2GP-PLYP-D3(BJ)": 3.05, "CCSD(T)": 2.92}, {"member": "e⁻ + AlH2(hmds) → AlH(hmds) + H⁻ (X = hmds, bis(trimethylsilyl)amido)", "ωB97M-V": 2.91, "PBE0-D3(BJ)": 2.81, "r²SCAN-D4": 2.73, "B2GP-PLYP-D3(BJ)": 3.02}, {"member": "e⁻ + AlH2(OH) → AlH(OH) + H⁻ (X = OH, hydroxo)", "ωB97M-V": 2.88, "PBE0-D3(BJ)": 2.78, "r²SCAN-D4": 2.72, "B2GP-PLYP-D3(BJ)": 3.0, "CCSD(T)": 2.88}, {"member": "e⁻ + AlH2(OMe) → AlH(OMe) + H⁻ (X = OMe, methoxo)", "ωB97M-V": 2.88, "PBE0-D3(BJ)": 2.78, "r²SCAN-D4": 2.72, "B2GP-PLYP-D3(BJ)": 3.0, "CCSD(T)": 2.88}, {"member": "e⁻ + AlH2(OEt) → AlH(OEt) + H⁻ (X = OEt, ethoxo)", "ωB97M-V": 2.89, "PBE0-D3(BJ)": 2.79, "r²SCAN-D4": 2.72, "B2GP-PLYP-D3(BJ)": 3.0, "CCSD(T)": 2.88}, {"member": "e⁻ + AlH2(OiPr) → AlH(OiPr) + H⁻ (X = OiPr, isopropoxo)", "ωB97M-V": 2.89, "PBE0-D3(BJ)": 2.79, "r²SCAN-D4": 2.72, "B2GP-PLYP-D3(BJ)": 3.0, "CCSD(T)": 2.88}, {"member": "e⁻ + AlH2(OtBu) → AlH(OtBu) + H⁻ (X = OtBu, tert-butoxo)", "ωB97M-V": 2.89, "PBE0-D3(BJ)": 2.77, "r²SCAN-D4": 2.71, "B2GP-PLYP-D3(BJ)": 2.99, "CCSD(T)": 2.87}, {"member": "e⁻ + AlH2(OSiH3) → AlH(OSiH3) + H⁻ (X = OSiH3, siloxo)", "ωB97M-V": 2.88, "PBE0-D3(BJ)": 2.79, "r²SCAN-D4": 2.72, "B2GP-PLYP-D3(BJ)": 2.99, "CCSD(T)": 2.88}, {"member": "e⁻ + AlH2(OSiMe3) → AlH(OSiMe3) + H⁻ (X = OSiMe3, trimethylsiloxo)", "ωB97M-V": 2.88, "PBE0-D3(BJ)": 2.78, "r²SCAN-D4": 2.71, "B2GP-PLYP-D3(BJ)": 2.99, "CCSD(T)": 2.87}, {"member": "e⁻ + AlH2(SH) → AlH(SH) + H⁻ (X = SH, sulfanyl)", "ωB97M-V": 2.85, "PBE0-D3(BJ)": 2.76, "r²SCAN-D4": 2.7, "B2GP-PLYP-D3(BJ)": 2.96, "CCSD(T)": 2.85}, {"member": "e⁻ + AlH2(SMe) → AlH(SMe) + H⁻ (X = SMe, methanethiolato)", "ωB97M-V": 2.87, "PBE0-D3(BJ)": 2.77, "r²SCAN-D4": 2.71, "B2GP-PLYP-D3(BJ)": 2.97, "CCSD(T)": 2.85}], "agreement": {"margin": 0.05, "all methods": {"on_each_member's_sign": {"agree": 36, "disagree": 0}, "on_each_pair's_order": {"agree": 186, "disagree": 0, "too_close_to_tell": 444}}, "PBE0-D3(BJ) against ωB97M-V": {"on_each_member's_sign": {"agree": 36, "disagree": 0}, "on_each_pair's_order": {"agree": 239, "disagree": 0, "too_close_to_tell": 391}, "mean_difference": -0.101, "mean_absolute_difference_as_percent_of_the_mean_size": 3.5, "mean_absolute_difference_in_changes_between_members_as_percent_of_their_mean_size": 25.7}, "r²SCAN-D4 against ωB97M-V": {"on_each_member's_sign": {"agree": 36, "disagree": 0}, "on_each_pair's_order": {"agree": 224, "disagree": 0, "too_close_to_tell": 406}, "mean_difference": -0.164, "mean_absolute_difference_as_percent_of_the_mean_size": 5.7, "mean_absolute_difference_in_changes_between_members_as_percent_of_their_mean_size": 29.9}, "B2GP-PLYP-D3(BJ) against ωB97M-V": {"on_each_member's_sign": {"agree": 36, "disagree": 0}, "on_each_pair's_order": {"agree": 276, "disagree": 0, "too_close_to_tell": 354}, "mean_difference": 0.108, "mean_absolute_difference_as_percent_of_the_mean_size": 3.8, "mean_absolute_difference_in_changes_between_members_as_percent_of_their_mean_size": 19.0}, "CCSD(T) against ωB97M-V": {"on_each_member's_sign": {"agree": 35, "disagree": 0}, "on_each_pair's_order": {"agree": 214, "disagree": 0, "too_close_to_tell": 381}, "mean_difference": -0.0103, "mean_absolute_difference_as_percent_of_the_mean_size": 0.5, "mean_absolute_difference_in_changes_between_members_as_percent_of_their_mean_size": 25.2}}}, {"quantity": "the threshold at 0 K of dissociative ionisation, in eV", "methods_and_checks": ["A threshold is the least energy that an electron has to bring for the parts at rest, with no barrier or resonance calculated, and a negative one means that the step gives out energy. Single points in PySCF, in a triple-zeta basis with diffuse functions (quadruple zeta for CCSD(T)), on ωB97X-D3(BJ) structures, with a shared spin–orbit shift and, unless the value is vertical, zero-point energy. A member may never have been made. Each ion has the lowest form that any start reached. Other isomers weren't searched for, and may lie lower. The check that follows covers only the members that are marked as within it. On 16 measured thresholds of dissociative ionisation (of halomethanes, three hydrides and three carbonyls), ωB97M-V is off by a mean of 0.25 eV (2.1%), which passes the limit of 3% that was set beforehand, as do its trends."], "members": [{"member": "e⁻ + AlCpH2 → AlCpH⁺ + H + 2 e⁻ (X = Cp)", "ωB97M-V": 8.64, "PBE0-D3(BJ)": 8.56, "r²SCAN-D4": 8.65, "B2GP-PLYP-D3(BJ)": 8.59, "CCSD(T)": 8.72}, {"member": "e⁻ + AlH3 → AlH2⁺ + H + 2 e⁻ (X = H)", "ωB97M-V": 10.61, "PBE0-D3(BJ)": 10.59, "r²SCAN-D4": 10.69, "B2GP-PLYP-D3(BJ)": 10.57, "CCSD(T)": 10.69}, {"member": "e⁻ + AlH2Me → AlHMe⁺ + H + 2 e⁻ (X = Me)", "ωB97M-V": 10.12, "PBE0-D3(BJ)": 10.07, "r²SCAN-D4": 10.17, "B2GP-PLYP-D3(BJ)": 10.08, "CCSD(T)": 10.21}, {"member": "e⁻ + AlH2Et → AlHEt⁺ + H + 2 e⁻ (X = Et)", "ωB97M-V": 10.03, "PBE0-D3(BJ)": 9.96, "r²SCAN-D4": 10.08, "B2GP-PLYP-D3(BJ)": 9.98, "CCSD(T)": 10.12}, {"member": "e⁻ + AlH2(nPr) → AlH(nPr)⁺ + H + 2 e⁻ (X = nPr, propyl)", "ωB97M-V": 9.73, "PBE0-D3(BJ)": 9.64, "r²SCAN-D4": 9.74, "B2GP-PLYP-D3(BJ)": 9.74, "CCSD(T)": 9.86}, {"member": "e⁻ + AlH2(iPr) → AlH(iPr)⁺ + H + 2 e⁻ (X = iPr, isopropyl)", "ωB97M-V": 9.94, "PBE0-D3(BJ)": 9.85, "r²SCAN-D4": 9.98, "B2GP-PLYP-D3(BJ)": 9.87, "CCSD(T)": 10.03}, {"member": "e⁻ + AlH2(nBu) → AlH(nBu)⁺ + H + 2 e⁻ (X = nBu, butyl)", "ωB97M-V": 9.49, "PBE0-D3(BJ)": 9.39, "r²SCAN-D4": 9.48, "B2GP-PLYP-D3(BJ)": 9.46, "CCSD(T)": 9.58}, {"member": "e⁻ + AlH2(iBu) → AlH(iBu)⁺ + H + 2 e⁻ (X = iBu, isobutyl)", "ωB97M-V": 9.63, "PBE0-D3(BJ)": 9.53, "r²SCAN-D4": 9.62, "B2GP-PLYP-D3(BJ)": 9.64, "CCSD(T)": 9.77}, {"member": "e⁻ + AlH2(tBu) → AlH(tBu)⁺ + H + 2 e⁻ (X = tBu, tert-butyl)", "ωB97M-V": 9.88, "PBE0-D3(BJ)": 9.79, "r²SCAN-D4": 9.91, "B2GP-PLYP-D3(BJ)": 9.82, "CCSD(T)": 9.97}, {"member": "e⁻ + AlH2(CF3) → AlH(CF3)⁺ (rearranged) + H + 2 e⁻ (X = CF3, trifluoromethyl)", "note": "AlH(CF3)⁺ has 1 stretched or broken C–F bond (2.90 Å) and 1 new Al–F contact at a bonding distance (1.62 Å). So this value isn't comparable with an intact ion's.", "ωB97M-V": 9.67, "PBE0-D3(BJ)": 9.76, "r²SCAN-D4": 9.72, "B2GP-PLYP-D3(BJ)": 9.58, "CCSD(T)": 9.65}, {"member": "e⁻ + AlH2(vinyl) → AlH(vinyl)⁺ + H + 2 e⁻ (X = vinyl, vinyl)", "ωB97M-V": 10.19, "PBE0-D3(BJ)": 10.13, "r²SCAN-D4": 10.23, "B2GP-PLYP-D3(BJ)": 10.14, "CCSD(T)": 10.29}, {"member": "e⁻ + AlH2Ph → AlHPh⁺ + H + 2 e⁻ (X = Ph)", "ωB97M-V": 10.03, "PBE0-D3(BJ)": 9.94, "r²SCAN-D4": 10.04, "B2GP-PLYP-D3(BJ)": 9.95, "CCSD(T)": 10.12}, {"member": "e⁻ + AlH2(SiH3) → AlH(SiH3)⁺ + H + 2 e⁻ (X = SiH3, silyl)", "ωB97M-V": 10.02, "PBE0-D3(BJ)": 10.0, "r²SCAN-D4": 10.12, "B2GP-PLYP-D3(BJ)": 9.96, "CCSD(T)": 10.12}, {"member": "e⁻ + AlH2(SiMe3) → AlH(SiMe3)⁺ + H + 2 e⁻ (X = SiMe3, trimethylsilyl)", "ωB97M-V": 9.4, "PBE0-D3(BJ)": 9.35, "r²SCAN-D4": 9.48, "B2GP-PLYP-D3(BJ)": 9.36, "CCSD(T)": 9.55}, {"member": "e⁻ + AlH2F → AlHF⁺ + H + 2 e⁻ (X = F)", "ωB97M-V": 11.26, "PBE0-D3(BJ)": 11.24, "r²SCAN-D4": 11.31, "B2GP-PLYP-D3(BJ)": 11.23, "CCSD(T)": 11.31}, {"member": "e⁻ + AlH2Cl → AlHCl⁺ + H + 2 e⁻ (X = Cl)", "ωB97M-V": 10.92, "PBE0-D3(BJ)": 10.89, "r²SCAN-D4": 10.96, "B2GP-PLYP-D3(BJ)": 10.88, "CCSD(T)": 10.99}, {"member": "e⁻ + AlH2Br → AlHBr⁺ + H + 2 e⁻ (X = Br)", "ωB97M-V": 10.79, "PBE0-D3(BJ)": 10.73, "r²SCAN-D4": 10.81, "B2GP-PLYP-D3(BJ)": 10.72, "CCSD(T)": 10.85}, {"member": "e⁻ + AlH2I → AlHI⁺ + H + 2 e⁻ (X = I)", "ωB97M-V": 10.58, "PBE0-D3(BJ)": 10.5, "r²SCAN-D4": 10.58, "B2GP-PLYP-D3(BJ)": 10.47, "CCSD(T)": 10.61}, {"member": "e⁻ + AlH2(NCO) → AlH(NCO)⁺ + H + 2 e⁻ (X = NCO, isocyanato)", "ωB97M-V": 10.81, "PBE0-D3(BJ)": 10.78, "r²SCAN-D4": 10.86, "B2GP-PLYP-D3(BJ)": 10.77, "CCSD(T)": 10.89}, {"member": "e⁻ + AlH2(NH2) → AlH(NH2)⁺ + H + 2 e⁻ (X = NH2, amido)", "ωB97M-V": 10.43, "PBE0-D3(BJ)": 10.39, "r²SCAN-D4": 10.49, "B2GP-PLYP-D3(BJ)": 10.39, "CCSD(T)": 10.52}, {"member": "e⁻ + AlH2(NHMe) → AlH(NHMe)⁺ + H + 2 e⁻ (X = NHMe, methylamido)", "ωB97M-V": 10.33, "PBE0-D3(BJ)": 10.28, "r²SCAN-D4": 10.38, "B2GP-PLYP-D3(BJ)": 10.27, "CCSD(T)": 10.4}, {"member": "e⁻ + AlH2(NHtBu) → AlH(NHtBu)⁺ + H + 2 e⁻ (X = NHtBu, tert-butylamido)", "ωB97M-V": 9.75, "PBE0-D3(BJ)": 9.64, "r²SCAN-D4": 9.73, "B2GP-PLYP-D3(BJ)": 9.74, "CCSD(T)": 9.87}, {"member": "e⁻ + AlH2(NMe2) → AlH(NMe2)⁺ + H + 2 e⁻ (X = NMe2, dimethylamido)", "ωB97M-V": 10.26, "PBE0-D3(BJ)": 10.2, "r²SCAN-D4": 10.29, "B2GP-PLYP-D3(BJ)": 10.18, "CCSD(T)": 10.31}, {"member": "e⁻ + AlH2(NEtMe) → AlH(NEtMe)⁺ + H + 2 e⁻ (X = NEtMe, ethylmethylamido)", "ωB97M-V": 9.81, "PBE0-D3(BJ)": 9.7, "r²SCAN-D4": 9.78, "B2GP-PLYP-D3(BJ)": 9.8, "CCSD(T)": 9.91}, {"member": "e⁻ + AlH2(NEt2) → AlH(NEt2)⁺ + H + 2 e⁻ (X = NEt2, diethylamido)", "ωB97M-V": 9.64, "PBE0-D3(BJ)": 9.53, "r²SCAN-D4": 9.62, "B2GP-PLYP-D3(BJ)": 9.64, "CCSD(T)": 9.76}, {"member": "e⁻ + AlH2(NiPr2) → AlH(NiPr2)⁺ + H + 2 e⁻ (X = NiPr2, diisopropylamido)", "ωB97M-V": 9.41, "PBE0-D3(BJ)": 9.29, "r²SCAN-D4": 9.37, "B2GP-PLYP-D3(BJ)": 9.4, "CCSD(T)": 9.53}, {"member": "e⁻ + AlH2(hmds) → AlH(hmds)⁺ (rearranged) + H + 2 e⁻ (X = hmds, bis(trimethylsilyl)amido)", "note": "AlH(hmds)⁺ has 1 new Al–Si contact at a bonding distance (2.51 Å) and 1 new Al–C contact at a bonding distance (2.11 Å). So this value isn't comparable with an intact ion's.", "ωB97M-V": 9.15, "PBE0-D3(BJ)": 8.99, "r²SCAN-D4": 9.06, "B2GP-PLYP-D3(BJ)": 9.14}, {"member": "e⁻ + AlH2(OH) → AlH(OH)⁺ + H + 2 e⁻ (X = OH, hydroxo)", "ωB97M-V": 10.58, "PBE0-D3(BJ)": 10.57, "r²SCAN-D4": 10.64, "B2GP-PLYP-D3(BJ)": 10.54, "CCSD(T)": 10.65}, {"member": "e⁻ + AlH2(OMe) → AlH(OMe)⁺ + H + 2 e⁻ (X = OMe, methoxo)", "ωB97M-V": 10.35, "PBE0-D3(BJ)": 10.32, "r²SCAN-D4": 10.4, "B2GP-PLYP-D3(BJ)": 10.28, "CCSD(T)": 10.4}, {"member": "e⁻ + AlH2(OEt) → AlH(OEt)⁺ + H + 2 e⁻ (X = OEt, ethoxo)", "ωB97M-V": 10.27, "PBE0-D3(BJ)": 10.23, "r²SCAN-D4": 10.31, "B2GP-PLYP-D3(BJ)": 10.2, "CCSD(T)": 10.32}, {"member": "e⁻ + AlH2(OiPr) → AlH(OiPr)⁺ + H + 2 e⁻ (X = OiPr, isopropoxo)", "ωB97M-V": 10.21, "PBE0-D3(BJ)": 10.16, "r²SCAN-D4": 10.23, "B2GP-PLYP-D3(BJ)": 10.13, "CCSD(T)": 10.26}, {"member": "e⁻ + AlH2(OtBu) → AlH(OtBu)⁺ (rearranged) + H + 2 e⁻ (X = OtBu, tert-butoxo)", "note": "AlH(OtBu)⁺ has 1 new Al–C contact at a bonding distance (2.26 Å). So this value isn't comparable with an intact ion's.", "ωB97M-V": 10.1, "PBE0-D3(BJ)": 9.99, "r²SCAN-D4": 10.06, "B2GP-PLYP-D3(BJ)": 10.1, "CCSD(T)": 10.21}, {"member": "e⁻ + AlH2(OSiH3) → AlH(OSiH3)⁺ + H + 2 e⁻ (X = OSiH3, siloxo)", "ωB97M-V": 10.51, "PBE0-D3(BJ)": 10.47, "r²SCAN-D4": 10.57, "B2GP-PLYP-D3(BJ)": 10.44, "CCSD(T)": 10.57}, {"member": "e⁻ + AlH2(OSiMe3) → AlH(OSiMe3)⁺ (rearranged) + H + 2 e⁻ (X = OSiMe3, trimethylsiloxo)", "note": "AlH(OSiMe3)⁺ has 1 new Al–C contact at a bonding distance (2.08 Å) and 1 new Al–Si contact at a bonding distance (2.48 Å). So this value isn't comparable with an intact ion's.", "ωB97M-V": 9.96, "PBE0-D3(BJ)": 9.81, "r²SCAN-D4": 9.89, "B2GP-PLYP-D3(BJ)": 9.99, "CCSD(T)": 10.11}, {"member": "e⁻ + AlH2(SH) → AlH(SH)⁺ + H + 2 e⁻ (X = SH, sulfanyl)", "ωB97M-V": 10.63, "PBE0-D3(BJ)": 10.58, "r²SCAN-D4": 10.67, "B2GP-PLYP-D3(BJ)": 10.57, "CCSD(T)": 10.7}, {"member": "e⁻ + AlH2(SMe) → AlH(SMe)⁺ + H + 2 e⁻ (X = SMe, methanethiolato)", "ωB97M-V": 10.42, "PBE0-D3(BJ)": 10.35, "r²SCAN-D4": 10.44, "B2GP-PLYP-D3(BJ)": 10.34, "CCSD(T)": 10.49}], "agreement": {"margin": 0.05, "all methods": {"on_each_member's_sign": {"agree": 36, "disagree": 0}, "on_each_pair's_order": {"agree": 580, "disagree": 7, "too_close_to_tell": 43}}, "PBE0-D3(BJ) against ωB97M-V": {"on_each_member's_sign": {"agree": 36, "disagree": 0}, "on_each_pair's_order": {"agree": 595, "disagree": 3, "too_close_to_tell": 32}, "mean_difference": -0.0653, "mean_absolute_difference_as_percent_of_the_mean_size": 0.7, "mean_absolute_difference_in_changes_between_members_as_percent_of_their_mean_size": 8.2}, "r²SCAN-D4 against ωB97M-V": {"on_each_member's_sign": {"agree": 36, "disagree": 0}, "on_each_pair's_order": {"agree": 596, "disagree": 1, "too_close_to_tell": 33}, "mean_difference": 0.0225, "mean_absolute_difference_as_percent_of_the_mean_size": 0.4, "mean_absolute_difference_in_changes_between_members_as_percent_of_their_mean_size": 7.7}, "B2GP-PLYP-D3(BJ) against ωB97M-V": {"on_each_member's_sign": {"agree": 36, "disagree": 0}, "on_each_pair's_order": {"agree": 597, "disagree": 0, "too_close_to_tell": 33}, "mean_difference": -0.0442, "mean_absolute_difference_as_percent_of_the_mean_size": 0.5, "mean_absolute_difference_in_changes_between_members_as_percent_of_their_mean_size": 6.1}, "CCSD(T) against ωB97M-V": {"on_each_member's_sign": {"agree": 35, "disagree": 0}, "on_each_pair's_order": {"agree": 560, "disagree": 0, "too_close_to_tell": 35}, "mean_difference": 0.084, "mean_absolute_difference_as_percent_of_the_mean_size": 0.8, "mean_absolute_difference_in_changes_between_members_as_percent_of_their_mean_size": 6.6}}}, {"quantity": "the threshold at 0 K of dissociative attachment, with the electron on what remains, in eV", "methods_and_checks": ["A threshold is the least energy that an electron has to bring for the parts at rest, with no barrier or resonance calculated, and a negative one means that the step gives out energy. Single points in PySCF, in a triple-zeta basis with diffuse functions (quadruple zeta for CCSD(T)), on ωB97X-D3(BJ) structures, with a shared spin–orbit shift and, unless the value is vertical, zero-point energy. A member may never have been made. Each ion has the lowest form that any start reached. Other isomers weren't searched for, and may lie lower. Thresholds of attachment aren't checked against measurements."], "members": [{"member": "e⁻ + AlCpH2 → AlCpH⁻ (rearranged) + H (X = Cp)", "note": "AlCpH⁻ has 3 stretched or broken Al–C bonds (2.96, 3.25 Å). So this value isn't comparable with an intact ion's.", "ωB97M-V": 2.19, "PBE0-D3(BJ)": 2.13, "r²SCAN-D4": 2.25, "B2GP-PLYP-D3(BJ)": 2.14, "CCSD(T)": 2.16}, {"member": "e⁻ + AlH3 → AlH2⁻ + H (X = H)", "ωB97M-V": 2.53, "PBE0-D3(BJ)": 2.38, "r²SCAN-D4": 2.48, "B2GP-PLYP-D3(BJ)": 2.58, "CCSD(T)": 2.48}, {"member": "e⁻ + AlH2Me → AlHMe⁻ + H (X = Me)", "ωB97M-V": 2.7, "PBE0-D3(BJ)": 2.56, "r²SCAN-D4": 2.66, "B2GP-PLYP-D3(BJ)": 2.71, "CCSD(T)": 2.62}, {"member": "e⁻ + AlH2Et → AlHEt⁻ + H (X = Et)", "ωB97M-V": 2.62, "PBE0-D3(BJ)": 2.48, "r²SCAN-D4": 2.57, "B2GP-PLYP-D3(BJ)": 2.63, "CCSD(T)": 2.54}, {"member": "e⁻ + AlH2(nPr) → AlH(nPr)⁻ + H (X = nPr, propyl)", "ωB97M-V": 2.6, "PBE0-D3(BJ)": 2.46, "r²SCAN-D4": 2.55, "B2GP-PLYP-D3(BJ)": 2.61, "CCSD(T)": 2.52}, {"member": "e⁻ + AlH2(iPr) → AlH(iPr)⁻ + H (X = iPr, isopropyl)", "ωB97M-V": 2.54, "PBE0-D3(BJ)": 2.41, "r²SCAN-D4": 2.49, "B2GP-PLYP-D3(BJ)": 2.55, "CCSD(T)": 2.46}, {"member": "e⁻ + AlH2(nBu) → AlH(nBu)⁻ + H (X = nBu, butyl)", "ωB97M-V": 2.67, "PBE0-D3(BJ)": 2.54, "r²SCAN-D4": 2.62, "B2GP-PLYP-D3(BJ)": 2.66, "CCSD(T)": 2.57}, {"member": "e⁻ + AlH2(iBu) → AlH(iBu)⁻ + H (X = iBu, isobutyl)", "ωB97M-V": 2.56, "PBE0-D3(BJ)": 2.43, "r²SCAN-D4": 2.5, "B2GP-PLYP-D3(BJ)": 2.57, "CCSD(T)": 2.49}, {"member": "e⁻ + AlH2(tBu) → AlH(tBu)⁻ + H (X = tBu, tert-butyl)", "ωB97M-V": 2.45, "PBE0-D3(BJ)": 2.33, "r²SCAN-D4": 2.41, "B2GP-PLYP-D3(BJ)": 2.46, "CCSD(T)": 2.37}, {"member": "e⁻ + AlH2(CF3) → AlH(CF3)⁻ + H (X = CF3, trifluoromethyl)", "ωB97M-V": 1.72, "PBE0-D3(BJ)": 1.64, "r²SCAN-D4": 1.72, "B2GP-PLYP-D3(BJ)": 1.75, "CCSD(T)": 1.67}, {"member": "e⁻ + AlH2(vinyl) → AlH(vinyl)⁻ + H (X = vinyl, vinyl)", "ωB97M-V": 2.56, "PBE0-D3(BJ)": 2.43, "r²SCAN-D4": 2.53, "B2GP-PLYP-D3(BJ)": 2.58, "CCSD(T)": 2.5}, {"member": "e⁻ + AlH2Ph → AlHPh⁻ + H (X = Ph)", "ωB97M-V": 2.43, "PBE0-D3(BJ)": 2.31, "r²SCAN-D4": 2.41, "B2GP-PLYP-D3(BJ)": 2.44, "CCSD(T)": 2.35}, {"member": "e⁻ + AlH2(SiH3) → AlH(SiH3)⁻ + H (X = SiH3, silyl)", "ωB97M-V": 1.98, "PBE0-D3(BJ)": 1.87, "r²SCAN-D4": 1.96, "B2GP-PLYP-D3(BJ)": 2.05, "CCSD(T)": 1.97}, {"member": "e⁻ + AlH2(SiMe3) → AlH(SiMe3)⁻ + H (X = SiMe3, trimethylsilyl)", "ωB97M-V": 2.24, "PBE0-D3(BJ)": 2.15, "r²SCAN-D4": 2.22, "B2GP-PLYP-D3(BJ)": 2.27, "CCSD(T)": 2.18}, {"member": "e⁻ + AlH2F → AlHF⁻ + H (X = F)", "ωB97M-V": 2.26, "PBE0-D3(BJ)": 2.14, "r²SCAN-D4": 2.26, "B2GP-PLYP-D3(BJ)": 2.31, "CCSD(T)": 2.26}, {"member": "e⁻ + AlH2Cl → AlHCl⁻ + H (X = Cl)", "ωB97M-V": 1.96, "PBE0-D3(BJ)": 1.85, "r²SCAN-D4": 1.99, "B2GP-PLYP-D3(BJ)": 2.0, "CCSD(T)": 1.96}, {"member": "e⁻ + AlH2Br → AlHBr⁻ + H (X = Br)", "ωB97M-V": 1.81, "PBE0-D3(BJ)": 1.7, "r²SCAN-D4": 1.84, "B2GP-PLYP-D3(BJ)": 1.84, "CCSD(T)": 1.81}, {"member": "e⁻ + AlH2I → AlHI⁻ + H (X = I)", "ωB97M-V": 1.59, "PBE0-D3(BJ)": 1.5, "r²SCAN-D4": 1.64, "B2GP-PLYP-D3(BJ)": 1.64, "CCSD(T)": 1.6}, {"member": "e⁻ + AlH2(NCO) → AlH(NCO)⁻ + H (X = NCO, isocyanato)", "ωB97M-V": 1.97, "PBE0-D3(BJ)": 1.85, "r²SCAN-D4": 1.98, "B2GP-PLYP-D3(BJ)": 1.99, "CCSD(T)": 1.91}, {"member": "e⁻ + AlH2(NH2) → AlH(NH2)⁻ + H (X = NH2, amido)", "ωB97M-V": 2.7, "PBE0-D3(BJ)": 2.57, "r²SCAN-D4": 2.67, "B2GP-PLYP-D3(BJ)": 2.73, "CCSD(T)": 2.66}, {"member": "e⁻ + AlH2(NHMe) → AlH(NHMe)⁻ + H (X = NHMe, methylamido)", "ωB97M-V": 2.64, "PBE0-D3(BJ)": 2.5, "r²SCAN-D4": 2.6, "B2GP-PLYP-D3(BJ)": 2.68, "CCSD(T)": 2.61}, {"member": "e⁻ + AlH2(NHtBu) → AlH(NHtBu)⁻ + H (X = NHtBu, tert-butylamido)", "ωB97M-V": 2.61, "PBE0-D3(BJ)": 2.48, "r²SCAN-D4": 2.57, "B2GP-PLYP-D3(BJ)": 2.63, "CCSD(T)": 2.55}, {"member": "e⁻ + AlH2(NMe2) → AlH(NMe2)⁻ + H (X = NMe2, dimethylamido)", "ωB97M-V": 2.59, "PBE0-D3(BJ)": 2.45, "r²SCAN-D4": 2.55, "B2GP-PLYP-D3(BJ)": 2.63, "CCSD(T)": 2.55}, {"member": "e⁻ + AlH2(NEtMe) → AlH(NEtMe)⁻ + H (X = NEtMe, ethylmethylamido)", "ωB97M-V": 2.57, "PBE0-D3(BJ)": 2.43, "r²SCAN-D4": 2.53, "B2GP-PLYP-D3(BJ)": 2.61, "CCSD(T)": 2.53}, {"member": "e⁻ + AlH2(NEt2) → AlH(NEt2)⁻ + H (X = NEt2, diethylamido)", "ωB97M-V": 2.56, "PBE0-D3(BJ)": 2.43, "r²SCAN-D4": 2.52, "B2GP-PLYP-D3(BJ)": 2.59, "CCSD(T)": 2.51}, {"member": "e⁻ + AlH2(NiPr2) → AlH(NiPr2)⁻ + H (X = NiPr2, diisopropylamido)", "ωB97M-V": 2.52, "PBE0-D3(BJ)": 2.38, "r²SCAN-D4": 2.46, "B2GP-PLYP-D3(BJ)": 2.55, "CCSD(T)": 2.46}, {"member": "e⁻ + AlH2(hmds) → AlH(hmds)⁻ + H (X = hmds, bis(trimethylsilyl)amido)", "ωB97M-V": 2.26, "PBE0-D3(BJ)": 2.18, "r²SCAN-D4": 2.28, "B2GP-PLYP-D3(BJ)": 2.31}, {"member": "e⁻ + AlH2(OH) → AlH(OH)⁻ + H (X = OH, hydroxo)", "ωB97M-V": 2.51, "PBE0-D3(BJ)": 2.39, "r²SCAN-D4": 2.51, "B2GP-PLYP-D3(BJ)": 2.56, "CCSD(T)": 2.49}, {"member": "e⁻ + AlH2(OMe) → AlH(OMe)⁻ + H (X = OMe, methoxo)", "ωB97M-V": 2.44, "PBE0-D3(BJ)": 2.3, "r²SCAN-D4": 2.42, "B2GP-PLYP-D3(BJ)": 2.49, "CCSD(T)": 2.42}, {"member": "e⁻ + AlH2(OEt) → AlH(OEt)⁻ + H (X = OEt, ethoxo)", "ωB97M-V": 2.42, "PBE0-D3(BJ)": 2.3, "r²SCAN-D4": 2.4, "B2GP-PLYP-D3(BJ)": 2.47, "CCSD(T)": 2.39}, {"member": "e⁻ + AlH2(OiPr) → AlH(OiPr)⁻ + H (X = OiPr, isopropoxo)", "ωB97M-V": 2.4, "PBE0-D3(BJ)": 2.27, "r²SCAN-D4": 2.38, "B2GP-PLYP-D3(BJ)": 2.45, "CCSD(T)": 2.37}, {"member": "e⁻ + AlH2(OtBu) → AlH(OtBu)⁻ + H (X = OtBu, tert-butoxo)", "ωB97M-V": 2.43, "PBE0-D3(BJ)": 2.31, "r²SCAN-D4": 2.41, "B2GP-PLYP-D3(BJ)": 2.48, "CCSD(T)": 2.39}, {"member": "e⁻ + AlH2(OSiH3) → AlH(OSiH3)⁻ + H (X = OSiH3, siloxo)", "ωB97M-V": 2.24, "PBE0-D3(BJ)": 2.11, "r²SCAN-D4": 2.22, "B2GP-PLYP-D3(BJ)": 2.3, "CCSD(T)": 2.23}, {"member": "e⁻ + AlH2(OSiMe3) → AlH(OSiMe3)⁻ + H (X = OSiMe3, trimethylsiloxo)", "ωB97M-V": 2.34, "PBE0-D3(BJ)": 2.24, "r²SCAN-D4": 2.35, "B2GP-PLYP-D3(BJ)": 2.39, "CCSD(T)": 2.31}, {"member": "e⁻ + AlH2(SH) → AlH(SH)⁻ + H (X = SH, sulfanyl)", "ωB97M-V": 2.03, "PBE0-D3(BJ)": 1.91, "r²SCAN-D4": 2.03, "B2GP-PLYP-D3(BJ)": 2.05, "CCSD(T)": 2.01}, {"member": "e⁻ + AlH2(SMe) → AlH(SMe)⁻ + H (X = SMe, methanethiolato)", "ωB97M-V": 2.05, "PBE0-D3(BJ)": 1.92, "r²SCAN-D4": 2.03, "B2GP-PLYP-D3(BJ)": 2.07, "CCSD(T)": 2.01}], "agreement": {"margin": 0.05, "all methods": {"on_each_member's_sign": {"agree": 36, "disagree": 0}, "on_each_pair's_order": {"agree": 511, "disagree": 0, "too_close_to_tell": 119}}, "PBE0-D3(BJ) against ωB97M-V": {"on_each_member's_sign": {"agree": 36, "disagree": 0}, "on_each_pair's_order": {"agree": 535, "disagree": 0, "too_close_to_tell": 95}, "mean_difference": -0.121, "mean_absolute_difference_as_percent_of_the_mean_size": 5.1, "mean_absolute_difference_in_changes_between_members_as_percent_of_their_mean_size": 6.6}, "r²SCAN-D4 against ωB97M-V": {"on_each_member's_sign": {"agree": 36, "disagree": 0}, "on_each_pair's_order": {"agree": 528, "disagree": 0, "too_close_to_tell": 102}, "mean_difference": -0.0189, "mean_absolute_difference_as_percent_of_the_mean_size": 1.3, "mean_absolute_difference_in_changes_between_members_as_percent_of_their_mean_size": 10.4}, "B2GP-PLYP-D3(BJ) against ωB97M-V": {"on_each_member's_sign": {"agree": 36, "disagree": 0}, "on_each_pair's_order": {"agree": 529, "disagree": 0, "too_close_to_tell": 101}, "mean_difference": 0.03, "mean_absolute_difference_as_percent_of_the_mean_size": 1.4, "mean_absolute_difference_in_changes_between_members_as_percent_of_their_mean_size": 7.6}, "CCSD(T) against ωB97M-V": {"on_each_member's_sign": {"agree": 35, "disagree": 0}, "on_each_pair's_order": {"agree": 494, "disagree": 0, "too_close_to_tell": 101}, "mean_difference": -0.0434, "mean_absolute_difference_as_percent_of_the_mean_size": 1.9, "mean_absolute_difference_in_changes_between_members_as_percent_of_their_mean_size": 10.0}}}]}